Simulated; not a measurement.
{"formula": "Y2CrO6", "space_group": "I-42m", "property": "second-order optical susceptibility", "method": {"name": "r²SCAN perturbation theory to third order, for the electrons at low frequency with the ions held", "program": "The DFT code, with our own scripts for the figures over directions", "known_error": "In our tests on 17 crystals with gaps over 1.5 eV in r²SCAN, a main entry was typically 15% from the one measured with infrared light and at worst 3 times it, in NaNO₂, and small entries were far rougher."}, "notes": ["The response has local fields but no excitons, and keeps r²SCAN's own gap, which is about 2.6 eV on its k-mesh, though a mesh can miss the band edges.", "d is half of χ⁽²⁾, in Voigt's notation with x, y and z along a, b and c. Symmetry, and Kleinman's at low frequency, gives the entries that aren't listed, and all change sign in the inverted crystal.", "A powder's d is Kurtz and Perry's root mean square over orientations, which ignores phase matching. The largest d is a size, without its sign.", "Miller's ratio is the powder's d over the cube of the mean linear susceptibility.", "The remaining notes are on the crystal's structure and ground state.", "In a chromate or an alkali metal's vanadate, the gap in r²SCAN can be too wide, as four were by 15 to 23% in our tests."], "caution": "The crystal's structure or ground state is in some doubt; see the notes after the results.", "values": {"powder_d_pm_per_V": 0.09, "largest_d_with_pump_and_harmonic_polarised_alike_pm_per_V": 0.13, "light_polarised_for_that_d": "at θ = 55° from z and φ = 45° from x", "d_pm_per_V": {"d14": -0.11}, "refractive_indices_for_light_polarised": {"across c": 2.022, "along c": 1.997}, "miller_ratio_pm_per_V": 0.003}, "structure": {"cell": {"a": 4.058, "c": 14.784}, "sites": [["Y", "4e", 0, 0, 0.3192], ["Cr", "2a", 0, 0, 0], ["O", "4d", 0, 0.5, 0.25], ["O", "8i", 0.2285, 0.2285, 0.0661]], "relaxed_in": "r²SCAN", "starting_structure": "a calculated one, made by putting other elements into a structure from the Materials Project or the Crystallography Open Database and relaxing it with the learned potential PET-OMat"}, "ground_state": {"method": "r²SCAN", "program": "dft", "energy_above_hull_meV_per_atom": 8, "magnetic_order": "none"}, "notes_on_the_results": {"notes": ["The remaining notes are on the crystal's structure and ground state.", "The crystal lies 8 meV per atom above another structure of this formula, one built by analogy with a form of La₂CrO₆, in space group C2/c."]}, "run_times": {"this_property": ["r²SCAN DFPT Raman tensors and χ⁽²⁾ with their ground state (9 atoms, 72 k-points, further k-points of its own for the field's response): 18 s on 16 vCPUs (AMD EPYC)."]}}